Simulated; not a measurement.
{"material": "amorphous Zr₀.₉Sc₀.₁O₁.₉₅ on GaN", "family": "amorphous insulators on GaN and silicon carbide", "design": {"channel": "GaN", "host": "Zr", "guest": "Sc", "share": 0.1, "nitrogen": 0}, "what": "one periodic stack of amorphous Zr₀.₉Sc₀.₁O₁.₉₅ and GaN(0001), with two interfaces", "formula": "Ga120Sc4Zr32H18N120O79", "method": "Quenched from the melt with the learned potential PET-MAD, and partly relaxed in r²SCAN with the channel's inner planes held. The barriers use this stack's line-up, HSE06 edges for the channel, and dielectric-dependent PBE0 edges for the vibrating glass. The channel is two mirrored halves, whose backs are capped with hydrogen and face each other across a gap.", "check_against_measurements": {"summary": "Barriers for holes were compared with 18 photoemission values from three groups, mostly of simple oxides on GaN. A change of insulator within one group's values was 0.63 eV off, against 1.03 eV for predicting no change, but among the metal oxides alone it was hardly better than predicting no change. Barriers for electrons failed the same check (1.6 eV off, no better than no change), and oxynitrides, the interface's own dipole and the other properties are unchecked.", "properties": {"barrier for holes": {"bar": "missed, with an error in a change of 0.63 eV, where 0.5 was allowed and predicting no change gives 1.03", "least_change_taken_as_resolved": "0.65 eV"}}, "failed": {"barrier for electrons": "an error in a change of 1.63 eV, against a bar of 0.50 and 1.60 for predicting no change"}}, "known_limit": "Against 12 measured cases on GaN and SiC, ten of this method's conduction edges were within about 0.8 eV, as often high as low. MgO's was about 3 eV too low, and that of an oxide of Al and Ti 1.5 eV too high. So a change in the barrier for electrons between insulators was no better than predicting none.", "caveats": ["By our own rule, a cell is partly crystallised if its cations' strongest Bragg peak is over half a perfect crystal's. Glassy ones have 0.15 to 0.4 of it, and some lie between.", "The hybrid's gaps of these glasses can miss those of real films by about 2 eV either way. Silica's is 9.9 eV against a measured 8.9 (Afanas'ev and Stesmans, 2000), and MgO's barriers on GaN are 2.3 eV for holes and 0.1 for electrons, against a measured 1.2 and 2.8 (Supardan and colleagues, 2019)."], "against_photoemission": "This very pair wasn't compared. In the check's ZrO₂ on GaN, the insulator's conduction edge over the channel's valence edge is 0.32 eV below one group's measured value, and the barrier for holes is 0.75 eV above one group's measured value. This design may miss by another amount.", "quench_ps": 13.8, "partly_crystallised": false, "strongest_bragg_peak_of_the_cations": 0.477, "barriers_ev": {"electrons": 1.152, "holes": 1.314}, "r2scan_gap_at_one_k_point_ev": 2.327, "largest_force_left_ev_angstrom": 0.049, "structure_from_learned_potential": {"lattice_angstrom": [[9.567, 5.524, 0.0], [-9.567, 5.524, 0.0], [0.0, 0.0, 44.58]], "sites_fractional": [["Ga", 0.0043, 0.5034, 0.6286], ["Ga", 0.1708, 0.8325, 0.6294], ["Ga", 0.9994, 0.9949, 0.6287], ["Ga", 0.1708, 0.3297, 0.6305], ["Ga", 0.3355, 0.6636, 0.6302], ["Ga", 0.3343, 0.163, 0.6287], ["Ga", 0.5054, 0.5001, 0.6314], ["Ga", 0.667, 0.8326, 0.6286], ["Ga", 0.503, 0.0005, 0.6292], ["Ga", 0.6714, 0.3317, 0.6299], ["Ga", 0.8362, 0.6655, 0.6299], ["Ga", 0.8358, 0.1652, 0.6287], ["N", 0.1715, 0.6666, 0.6149], ["N", 0.3359, 0.9985, 0.6148], ["N", 0.1678, 0.1622, 0.6143], ["N", 0.338, 0.4974, 0.616], ["N", 0.5003, 0.8319, 0.6152], ["N", 0.5029, 0.3319, 0.6161], ["N", 0.6694, 0.6663, 0.6156], ["N", 0.8342, 0.9985, 0.6147], ["N", 0.6693, 0.1663, 0.6146], ["N", 0.8342, 0.4989, 0.615], ["N", 0.0025, 0.8294, 0.6148], ["N", 0.0042, 0.3341, 0.616], ["Ga", 0.1677, 0.6669, 0.5712], ["Ga", 0.3335, 0.9997, 0.5711], ["Ga", 0.1669, 0.1662, 0.5711], ["Ga", 0.3342, 0.4995, 0.5719], ["Ga", 0.4997, 0.833, 0.5714], ["Ga", 0.5004, 0.3335, 0.5717], ["Ga", 0.6669, 0.6662, 0.5716], ["Ga", 0.8335, 0.9998, 0.571], ["Ga", 0.6668, 0.1667, 0.5711], ["Ga", 0.8332, 0.4999, 0.5712], ["Ga", 0.0004, 0.8326, 0.5712], ["Ga", 0.001, 0.3335, 0.5716], ["N", 0.0, 0.5, 0.5568], ["N", 0.1667, 0.8333, 0.5568], ["N", 0.0, 0.0, 0.5568], ["N", 0.1667, 0.3333, 0.5568], ["N", 0.3333, 0.6667, 0.5568], ["N", 0.3333, 0.1667, 0.5568], ["N", 0.5, 0.5, 0.5568], ["N", 0.6667, 0.8333, 0.5568], ["N", 0.5, 0.0, 0.5568], ["N", 0.6667, 0.3333, 0.5568], ["N", 0.8333, 0.6667, 0.5568], ["N", 0.8333, 0.1667, 0.5568], ["Ga", 0.0, 0.5, 0.5129], ["Ga", 0.1667, 0.8333, 0.5129], ["Ga", 0.0, 0.0, 0.5129], ["Ga", 0.1667, 0.3333, 0.5129], ["Ga", 0.3333, 0.6667, 0.5129], ["Ga", 0.3333, 0.1667, 0.5129], ["Ga", 0.5, 0.5, 0.5129], ["Ga", 0.6667, 0.8333, 0.5129], ["Ga", 0.5, 0.0, 0.5129], ["Ga", 0.6667, 0.3333, 0.5129], ["Ga", 0.8333, 0.6667, 0.5129], ["Ga", 0.8333, 0.1667, 0.5129], ["N", 0.1667, 0.6667, 0.4985], ["N", 0.3333, 1.0, 0.4985], ["N", 0.1667, 0.1667, 0.4985], ["N", 0.3333, 0.5, 0.4985], ["N", 0.5, 0.8333, 0.4985], ["N", 0.5, 0.3333, 0.4985], ["N", 0.6667, 0.6667, 0.4985], ["N", 0.8333, 1.0, 0.4985], ["N", 0.6667, 0.1667, 0.4985], ["N", 0.8333, 0.5, 0.4985], ["N", 0.0, 0.8333, 0.4985], ["N", 1.0, 0.3333, 0.4985], ["Ga", 0.1667, 0.6667, 0.4546], ["Ga", 0.3333, 1.0, 0.4546], ["Ga", 0.1667, 0.1667, 0.4546], ["Ga", 0.3333, 0.5, 0.4546], ["Ga", 0.5, 0.8333, 0.4546], ["Ga", 0.5, 0.3333, 0.4546], ["Ga", 0.6667, 0.6667, 0.4546], ["Ga", 0.8333, 1.0, 0.4546], ["Ga", 0.6667, 0.1667, 0.4546], ["Ga", 0.8333, 0.5, 0.4546], ["Ga", 0.0, 0.8333, 0.4546], ["Ga", 1.0, 0.3333, 0.4546], ["N", 0.0, 0.5, 0.4402], ["N", 0.1667, 0.8333, 0.4402], ["N", 0.0, 0.0, 0.4402], ["N", 0.1667, 0.3333, 0.4402], ["N", 0.3333, 0.6667, 0.4402], ["N", 0.3333, 0.1667, 0.4402], ["N", 0.5, 0.5, 0.4402], ["N", 0.6667, 0.8333, 0.4402], ["N", 0.5, 0.0, 0.4402], ["N", 0.6667, 0.3333, 0.4402], ["N", 0.8333, 0.6667, 0.4402], ["N", 0.8333, 0.1667, 0.4402], ["Ga", 0.0, 0.5, 0.3963], ["Ga", 0.1667, 0.8333, 0.3963], ["Ga", 0.0, 0.0, 0.3963], ["Ga", 0.1667, 0.3333, 0.3963], ["Ga", 0.3333, 0.6667, 0.3963], ["Ga", 0.3333, 0.1667, 0.3963], ["Ga", 0.5, 0.5, 0.3963], ["Ga", 0.6667, 0.8333, 0.3963], ["Ga", 0.5, 0.0, 0.3963], ["Ga", 0.6667, 0.3333, 0.3963], ["Ga", 0.8333, 0.6667, 0.3963], ["Ga", 0.8333, 0.1667, 0.3963], ["N", 0.1667, 0.6667, 0.382], ["N", 0.3333, 1.0, 0.382], ["N", 0.1667, 0.1667, 0.382], ["N", 0.3333, 0.5, 0.382], ["N", 0.5, 0.8333, 0.382], ["N", 0.5, 0.3333, 0.382], ["N", 0.6667, 0.6667, 0.382], ["N", 0.8333, 1.0, 0.382], ["N", 0.6667, 0.1667, 0.382], ["N", 0.8333, 0.5, 0.382], ["N", 0.0, 0.8333, 0.382], ["N", 1.0, 0.3333, 0.382], ["H", 0.3333, 1.0, 0.3591], ["H", 0.1667, 0.1667, 0.3591], ["H", 0.3333, 0.5, 0.3591], ["H", 0.5, 0.8333, 0.3591], ["H", 0.6667, 0.6667, 0.3591], ["H", 0.6667, 0.1667, 0.3591], ["H", 0.8333, 0.5, 0.3591], ["H", 0.0, 0.8333, 0.3591], ["H", 1.0, 0.3333, 0.3591], ["Ga", 0.0019, 0.5019, 0.0022], ["Ga", 0.1673, 0.836, 0.0029], ["Ga", 0.9976, 0.0005, 0.9988], ["Ga", 0.1688, 0.3309, 1.0], ["Ga", 0.3317, 0.6677, 0.0005], ["Ga", 0.3309, 0.1614, 0.9987], ["Ga", 0.4988, 0.5, 0.9991], ["Ga", 0.6671, 0.8315, 0.0002], ["Ga", 0.4996, 0.9982, 0.0003], ["Ga", 0.6654, 0.3318, 0.9995], ["Ga", 0.8334, 0.6654, 0.9999], ["Ga", 0.8322, 0.1647, 0.0009], ["N", 0.1668, 0.6681, 0.0156], ["N", 0.3349, 0.0012, 0.0155], ["N", 0.1663, 0.1641, 0.014], ["N", 0.3328, 0.4994, 0.0143], ["N", 0.5006, 0.8316, 0.0142], ["N", 0.4972, 0.3312, 0.0126], ["N", 0.6662, 0.6639, 0.0142], ["N", 0.8325, 0.9995, 0.0147], ["N", 0.6661, 0.1658, 0.0144], ["N", 0.832, 0.4989, 0.0148], ["N", 0.9971, 0.8344, 0.0142], ["N", 0.0018, 0.3324, 0.0138], ["Ga", 0.1671, 0.6669, 0.059], ["Ga", 0.3341, 0.0009, 0.0587], ["Ga", 0.1667, 0.166, 0.0578], ["Ga", 0.3335, 0.4998, 0.058], ["Ga", 0.5003, 0.8332, 0.0581], ["Ga", 0.4994, 0.3329, 0.0574], ["Ga", 0.6666, 0.6662, 0.058], ["Ga", 0.8336, 0.9999, 0.0583], ["Ga", 0.6666, 0.1666, 0.0581], ["Ga", 0.8327, 0.4999, 0.0584], ["Ga", 0.999, 0.8338, 0.0581], ["Ga", 0.0006, 0.3329, 0.0582], ["N", 0.0, 0.5, 0.0726], ["N", 0.1667, 0.8333, 0.0726], ["N", 0.0, 0.0, 0.0726], ["N", 0.1667, 0.3333, 0.0726], ["N", 0.3333, 0.6667, 0.0726], ["N", 0.3333, 0.1667, 0.0726], ["N", 0.5, 0.5, 0.0726], ["N", 0.6667, 0.8333, 0.0726], ["N", 0.5, 0.0, 0.0726], ["N", 0.6667, 0.3333, 0.0726], ["N", 0.8333, 0.6667, 0.0726], ["N", 0.8333, 0.1667, 0.0726], ["Ga", 0.0, 0.5, 0.1165], ["Ga", 0.1667, 0.8333, 0.1165], ["Ga", 0.0, 0.0, 0.1165], ["Ga", 0.1667, 0.3333, 0.1165], ["Ga", 0.3333, 0.6667, 0.1165], ["Ga", 0.3333, 0.1667, 0.1165], ["Ga", 0.5, 0.5, 0.1165], ["Ga", 0.6667, 0.8333, 0.1165], ["Ga", 0.5, 0.0, 0.1165], ["Ga", 0.6667, 0.3333, 0.1165], ["Ga", 0.8333, 0.6667, 0.1165], ["Ga", 0.8333, 0.1667, 0.1165], ["N", 0.1667, 0.6667, 0.1309], ["N", 0.3333, 1.0, 0.1309], ["N", 0.1667, 0.1667, 0.1309], ["N", 0.3333, 0.5, 0.1309], ["N", 0.5, 0.8333, 0.1309], ["N", 0.5, 0.3333, 0.1309], ["N", 0.6667, 0.6667, 0.1309], ["N", 0.8333, 1.0, 0.1309], ["N", 0.6667, 0.1667, 0.1309], ["N", 0.8333, 0.5, 0.1309], ["N", 0.0, 0.8333, 0.1309], ["N", 1.0, 0.3333, 0.1309], ["Ga", 0.1667, 0.6667, 0.1748], ["Ga", 0.3333, 1.0, 0.1748], ["Ga", 0.1667, 0.1667, 0.1748], ["Ga", 0.3333, 0.5, 0.1748], ["Ga", 0.5, 0.8333, 0.1748], ["Ga", 0.5, 0.3333, 0.1748], ["Ga", 0.6667, 0.6667, 0.1748], ["Ga", 0.8333, 1.0, 0.1748], ["Ga", 0.6667, 0.1667, 0.1748], ["Ga", 0.8333, 0.5, 0.1748], ["Ga", 0.0, 0.8333, 0.1748], ["Ga", 1.0, 0.3333, 0.1748], ["N", 0.0, 0.5, 0.1891], ["N", 0.1667, 0.8333, 0.1891], ["N", 0.0, 0.0, 0.1891], ["N", 0.1667, 0.3333, 0.1891], ["N", 0.3333, 0.6667, 0.1891], ["N", 0.3333, 0.1667, 0.1891], ["N", 0.5, 0.5, 0.1891], ["N", 0.6667, 0.8333, 0.1891], ["N", 0.5, 0.0, 0.1891], ["N", 0.6667, 0.3333, 0.1891], ["N", 0.8333, 0.6667, 0.1891], ["N", 0.8333, 0.1667, 0.1891], ["Ga", 0.0, 0.5, 0.233], ["Ga", 0.1667, 0.8333, 0.233], ["Ga", 0.0, 0.0, 0.233], ["Ga", 0.1667, 0.3333, 0.233], ["Ga", 0.3333, 0.6667, 0.233], ["Ga", 0.3333, 0.1667, 0.233], ["Ga", 0.5, 0.5, 0.233], ["Ga", 0.6667, 0.8333, 0.233], ["Ga", 0.5, 0.0, 0.233], ["Ga", 0.6667, 0.3333, 0.233], ["Ga", 0.8333, 0.6667, 0.233], ["Ga", 0.8333, 0.1667, 0.233], ["N", 0.1667, 0.6667, 0.2474], ["N", 0.3333, 1.0, 0.2474], ["N", 0.1667, 0.1667, 0.2474], ["N", 0.3333, 0.5, 0.2474], ["N", 0.5, 0.8333, 0.2474], ["N", 0.5, 0.3333, 0.2474], ["N", 0.6667, 0.6667, 0.2474], ["N", 0.8333, 1.0, 0.2474], ["N", 0.6667, 0.1667, 0.2474], ["N", 0.8333, 0.5, 0.2474], ["N", 0.0, 0.8333, 0.2474], ["N", 1.0, 0.3333, 0.2474], ["H", 0.3333, 1.0, 0.2703], ["H", 0.1667, 0.1667, 0.2703], ["H", 0.3333, 0.5, 0.2703], ["H", 0.5, 0.8333, 0.2703], ["H", 0.6667, 0.6667, 0.2703], ["H", 0.6667, 0.1667, 0.2703], ["H", 0.8333, 0.5, 0.2703], ["H", 0.0, 0.8333, 0.2703], ["H", 1.0, 0.3333, 0.2703], ["Zr", 0.1662, 0.1572, 0.9299], ["Zr", 0.593, 0.7963, 0.8744], ["O", 0.6778, 0.3263, 0.6723], ["O", 0.0657, 0.4323, 0.783], ["Zr", 0.3346, 0.9732, 0.9324], ["O", 0.1786, 0.2973, 0.6701], ["O", 0.3811, 0.3189, 0.8384], ["O", 0.4831, 0.6135, 0.9041], ["Zr", 0.0241, 0.6843, 0.9342], ["Zr", 0.3686, 0.6675, 0.7131], ["Zr", 0.9839, 0.9268, 0.8737], ["O", 0.1551, 0.0629, 0.8481], ["O", 0.6351, 0.9679, 0.9017], ["Sc", 0.0817, 0.8274, 0.8026], ["Zr", 0.5153, 0.3238, 0.6945], ["O", 0.5331, 0.6252, 0.8444], ["O", 0.6172, 0.4445, 0.7315], ["O", 0.9837, 0.079, 0.9021], ["Zr", 0.8926, 0.9354, 0.7592], ["O", 0.7363, 0.5447, 0.8335], ["O", 0.2141, 0.7169, 0.7253], ["O", 0.3371, 0.2871, 0.7235], ["O", 0.5758, 0.5336, 0.7881], ["O", 0.0193, 0.5292, 0.8571], ["Zr", 0.8223, 0.5719, 0.7588], ["O", 0.2085, 0.7773, 0.9078], ["O", 0.3024, 0.1256, 0.9569], ["O", 0.4735, 0.9854, 0.96], ["O", 0.1913, 0.9769, 0.7212], ["O", 0.832, 0.1678, 0.9584], ["O", 0.1836, 0.4393, 0.8977], ["O", 0.2453, 0.2904, 0.778], ["Zr", 0.4388, 0.451, 0.753], ["O", 0.483, 0.8791, 0.7194], ["O", 0.4565, 0.2504, 0.7781], ["O", 0.8602, 0.7441, 0.73], ["O", 0.0291, 0.345, 0.7156], ["O", 0.609, 0.9599, 0.8425], ["O", 0.1981, 0.3282, 0.9578], ["Zr", 0.9976, 0.3368, 0.8627], ["O", 0.795, 0.8435, 0.8506], ["Zr", 0.214, 0.7359, 0.8617], ["Zr", 0.4191, 0.9144, 0.8066], ["Zr", 0.3508, 0.1488, 0.8689], ["O", 0.532, 0.63, 0.7255], ["O", 0.9123, 0.1358, 0.7749], ["O", 0.4993, 0.5206, 0.9573], ["Zr", 0.3543, 0.4669, 0.8664], ["O", 0.9459, 0.7577, 0.9011], ["O", 0.1822, 0.8285, 0.6711], ["O", 0.3401, 0.155, 0.6714], ["Zr", 0.8626, 0.5875, 0.8703], ["O", 0.1836, 0.3899, 0.8405], ["O", 0.4602, 0.134, 0.7247], ["Zr", 0.189, 0.6311, 0.7726], ["O", 0.7357, 0.8894, 0.7925], ["O", 0.8661, 0.7531, 0.7875], ["O", 0.5478, 0.2211, 0.8473], ["O", 0.3705, 0.7025, 0.8656], ["Zr", 0.6401, 0.1218, 0.8728], ["O", 0.0643, 0.1092, 0.7351], ["Sc", 0.6118, 0.2098, 0.7566], ["Zr", 0.6742, 0.6358, 0.9294], ["O", 0.1617, 0.8371, 0.9617], ["O", 0.9935, 0.0279, 0.9575], ["O", 0.4753, 0.1083, 0.8999], ["O", 0.9926, 0.52, 0.6699], ["O", 0.9997, 0.9857, 0.6696], ["O", 0.6658, 0.8346, 0.6708], ["O", 0.7492, 0.8178, 0.9052], ["Zr", 0.8366, 0.3418, 0.9375], ["O", 0.3398, 0.9453, 0.8498], ["O", 0.6807, 0.3315, 0.9583], ["O", 0.7299, 0.3872, 0.7829], ["O", 0.3223, 0.2977, 0.8964], ["O", 0.0272, 0.6712, 0.7719], ["O", 0.828, 0.2372, 0.8976], ["Zr", 0.8043, 0.9973, 0.9314], ["O", 0.3379, 0.649, 0.671], ["O", 0.8907, 0.5086, 0.7236], ["O", 0.6863, 0.5289, 0.8961], ["O", 0.1959, 0.0201, 0.9033], ["Zr", 0.6985, 0.7094, 0.8148], ["O", 0.3089, 0.648, 0.9597], ["Zr", 0.084, 0.3054, 0.754], ["O", 0.7985, 0.2427, 0.8412], ["Zr", 0.7843, 0.0878, 0.8106], ["O", 0.2932, 0.9631, 0.7829], ["O", 0.0162, 0.7756, 0.8477], ["O", 0.8193, 0.1624, 0.6704], ["Zr", 0.7101, 0.7122, 0.6983], ["O", 0.084, 0.0095, 0.7866], ["Zr", 0.3187, 0.5139, 0.9347], ["Zr", 0.8716, 0.3454, 0.6963], ["O", 0.729, 0.1811, 0.7246], ["O", 0.7643, 0.9134, 0.7237], ["Zr", 0.2608, 0.1085, 0.7575], ["O", 0.2031, 0.7309, 0.8148], ["O", 0.8397, 0.6616, 0.9578], ["O", 0.8455, 0.6765, 0.672], ["O", 0.2809, 0.5115, 0.7466], ["Sc", 0.157, 0.2075, 0.8196], ["Zr", 0.6741, 0.0041, 0.6984], ["Zr", 0.5771, 0.3627, 0.8142], ["O", 0.5071, 0.0013, 0.6707], ["Sc", 0.0115, 0.6827, 0.696], ["O", 0.9638, 0.1508, 0.8372], ["Zr", 0.3419, 0.9419, 0.7022], ["Zr", 0.1508, 0.1334, 0.6922], ["O", 0.9095, 0.5067, 0.9083], ["O", 0.5455, 0.5036, 0.6729], ["O", 0.607, 0.0812, 0.7895], ["O", 0.9969, 0.5063, 0.9604], ["O", 0.6939, 0.836, 0.9593], ["O", 0.3987, 0.7583, 0.7823]]}, "structure_after_r2scan": {"lattice_angstrom": [[9.567, 5.524, 0.0], [-9.567, 5.524, 0.0], [0.0, 0.0, 44.58]], "sites_fractional": [["Ga", 0.0035, 0.5051, 0.6287], ["Ga", 0.17, 0.8342, 0.6293], ["Ga", 0.9996, 0.9971, 0.6286], ["Ga", 0.1704, 0.3318, 0.6302], ["Ga", 0.335, 0.6654, 0.6301], ["Ga", 0.3334, 0.1648, 0.6287], ["Ga", 0.5049, 0.5022, 0.6311], ["Ga", 0.6667, 0.8348, 0.6286], ["Ga", 0.5021, 0.0021, 0.629], ["Ga", 0.6705, 0.3333, 0.6299], ["Ga", 0.8354, 0.6675, 0.6301], ["Ga", 0.8352, 0.1671, 0.6288], ["N", 0.1708, 0.6682, 0.6149], ["N", 0.3352, 0.0001, 0.6148], ["N", 0.1677, 0.1642, 0.6143], ["N", 0.3377, 0.4996, 0.6159], ["N", 0.4999, 0.8337, 0.6151], ["N", 0.5024, 0.3336, 0.6161], ["N", 0.6692, 0.6686, 0.6155], ["N", 0.8341, 0.0007, 0.6148], ["N", 0.6689, 0.168, 0.6146], ["N", 0.8335, 0.5009, 0.615], ["N", 0.0021, 0.8312, 0.6149], ["N", 0.0035, 0.3359, 0.616], ["Ga", 0.1676, 0.6671, 0.5713], ["Ga", 0.3334, 0.9999, 0.5711], ["Ga", 0.1669, 0.1664, 0.5711], ["Ga", 0.3342, 0.4998, 0.5719], ["Ga", 0.4996, 0.8332, 0.5713], ["Ga", 0.5004, 0.3337, 0.5718], ["Ga", 0.667, 0.6666, 0.5715], ["Ga", 0.8335, 0.0002, 0.5711], ["Ga", 0.6668, 0.167, 0.5711], ["Ga", 0.833, 0.5002, 0.5713], ["Ga", 0.0002, 0.8328, 0.5713], ["Ga", 0.0009, 0.3338, 0.5717], ["N", 0.0, 0.5, 0.5568], ["N", 0.1667, 0.8333, 0.5568], ["N", 0.0, 0.0, 0.5568], ["N", 0.1667, 0.3333, 0.5568], ["N", 0.3333, 0.6667, 0.5568], ["N", 0.3333, 0.1667, 0.5568], ["N", 0.5, 0.5, 0.5568], ["N", 0.6667, 0.8333, 0.5568], ["N", 0.5, 0.0, 0.5568], ["N", 0.6667, 0.3333, 0.5568], ["N", 0.8333, 0.6667, 0.5568], ["N", 0.8333, 0.1667, 0.5568], ["Ga", 0.0, 0.5, 0.5129], ["Ga", 0.1667, 0.8333, 0.5129], ["Ga", 0.0, 0.0, 0.5129], ["Ga", 0.1667, 0.3333, 0.5129], ["Ga", 0.3333, 0.6667, 0.5129], ["Ga", 0.3333, 0.1667, 0.5129], ["Ga", 0.5, 0.5, 0.5129], ["Ga", 0.6667, 0.8333, 0.5129], ["Ga", 0.5, 0.0, 0.5129], ["Ga", 0.6667, 0.3333, 0.5129], ["Ga", 0.8333, 0.6667, 0.5129], ["Ga", 0.8333, 0.1667, 0.5129], ["N", 0.1667, 0.6667, 0.4985], ["N", 0.3333, 1.0, 0.4985], ["N", 0.1667, 0.1667, 0.4985], ["N", 0.3333, 0.5, 0.4985], ["N", 0.5, 0.8333, 0.4985], ["N", 0.5, 0.3333, 0.4985], ["N", 0.6667, 0.6667, 0.4985], ["N", 0.8333, 1.0, 0.4985], ["N", 0.6667, 0.1667, 0.4985], ["N", 0.8333, 0.5, 0.4985], ["N", 0.0, 0.8333, 0.4985], ["N", 1.0, 0.3333, 0.4985], ["Ga", 0.1667, 0.6667, 0.4546], ["Ga", 0.3333, 1.0, 0.4546], ["Ga", 0.1667, 0.1667, 0.4546], ["Ga", 0.3333, 0.5, 0.4546], ["Ga", 0.5, 0.8333, 0.4546], ["Ga", 0.5, 0.3333, 0.4546], ["Ga", 0.6667, 0.6667, 0.4546], ["Ga", 0.8333, 1.0, 0.4546], ["Ga", 0.6667, 0.1667, 0.4546], ["Ga", 0.8333, 0.5, 0.4546], ["Ga", 0.0, 0.8333, 0.4546], ["Ga", 1.0, 0.3333, 0.4546], ["N", 0.0, 0.5, 0.4402], ["N", 0.1667, 0.8333, 0.4402], ["N", 0.0, 0.0, 0.4402], ["N", 0.1667, 0.3333, 0.4402], ["N", 0.3333, 0.6667, 0.4402], ["N", 0.3333, 0.1667, 0.4402], ["N", 0.5, 0.5, 0.4402], ["N", 0.6667, 0.8333, 0.4402], ["N", 0.5, 0.0, 0.4402], ["N", 0.6667, 0.3333, 0.4402], ["N", 0.8333, 0.6667, 0.4402], ["N", 0.8333, 0.1667, 0.4402], ["Ga", 0.0, 0.5, 0.3963], ["Ga", 0.1667, 0.8333, 0.3963], ["Ga", 0.0, 0.0, 0.3963], ["Ga", 0.1667, 0.3333, 0.3963], ["Ga", 0.3333, 0.6667, 0.3963], ["Ga", 0.3333, 0.1667, 0.3963], ["Ga", 0.5, 0.5, 0.3963], ["Ga", 0.6667, 0.8333, 0.3963], ["Ga", 0.5, 0.0, 0.3963], ["Ga", 0.6667, 0.3333, 0.3963], ["Ga", 0.8333, 0.6667, 0.3963], ["Ga", 0.8333, 0.1667, 0.3963], ["N", 0.1667, 0.6667, 0.382], ["N", 0.3333, 1.0, 0.382], ["N", 0.1667, 0.1667, 0.382], ["N", 0.3333, 0.5, 0.382], ["N", 0.5, 0.8333, 0.382], ["N", 0.5, 0.3333, 0.382], ["N", 0.6667, 0.6667, 0.382], ["N", 0.8333, 1.0, 0.382], ["N", 0.6667, 0.1667, 0.382], ["N", 0.8333, 0.5, 0.382], ["N", 0.0, 0.8333, 0.382], ["N", 1.0, 0.3333, 0.382], ["H", 0.3333, 1.0, 0.3591], ["H", 0.1667, 0.1667, 0.3591], ["H", 0.3333, 0.5, 0.3591], ["H", 0.5, 0.8333, 0.3591], ["H", 0.6667, 0.6667, 0.3591], ["H", 0.6667, 0.1667, 0.3591], ["H", 0.8333, 0.5, 0.3591], ["H", 0.0, 0.8333, 0.3591], ["H", 1.0, 0.3333, 0.3591], ["Ga", 0.0008, 0.5026, 0.002], ["Ga", 0.1657, 0.8364, 0.0026], ["Ga", 0.9961, 0.0013, 0.9986], ["Ga", 0.1681, 0.332, 0.9998], ["Ga", 0.3306, 0.6684, 0.0004], ["Ga", 0.3293, 0.1621, 0.9985], ["Ga", 0.498, 0.5013, 0.9989], ["Ga", 0.6662, 0.8326, 1.0], ["Ga", 0.4978, 0.9987, 0.9997], ["Ga", 0.6642, 0.3326, 0.9995], ["Ga", 0.832, 0.6659, 0.9999], ["Ga", 0.8311, 0.1656, 0.0008], ["N", 0.1657, 0.6688, 0.0155], ["N", 0.3335, 0.0018, 0.0152], ["N", 0.1652, 0.1649, 0.0139], ["N", 0.332, 0.5003, 0.0142], ["N", 0.4996, 0.8327, 0.014], ["N", 0.4959, 0.3321, 0.0125], ["N", 0.6653, 0.6651, 0.0141], ["N", 0.8316, 0.0006, 0.0147], ["N", 0.6646, 0.1661, 0.0143], ["N", 0.8312, 0.4995, 0.0148], ["N", 0.9959, 0.8353, 0.0142], ["N", 0.0011, 0.3333, 0.0137], ["Ga", 0.167, 0.667, 0.0589], ["Ga", 0.334, 0.001, 0.0585], ["Ga", 0.1666, 0.1661, 0.0577], ["Ga", 0.3334, 0.5, 0.058], ["Ga", 0.5002, 0.8335, 0.0579], ["Ga", 0.4991, 0.333, 0.0573], ["Ga", 0.6665, 0.6663, 0.0579], ["Ga", 0.8334, 1.0, 0.0582], ["Ga", 0.6662, 0.1665, 0.058], ["Ga", 0.8326, 0.5, 0.0583], ["Ga", 0.9988, 0.8339, 0.0581], ["Ga", 0.0005, 0.3331, 0.0581], ["N", 0.0, 0.5, 0.0726], ["N", 0.1667, 0.8333, 0.0726], ["N", 0.0, 0.0, 0.0726], ["N", 0.1667, 0.3333, 0.0726], ["N", 0.3333, 0.6667, 0.0726], ["N", 0.3333, 0.1667, 0.0726], ["N", 0.5, 0.5, 0.0726], ["N", 0.6667, 0.8333, 0.0726], ["N", 0.5, 0.0, 0.0726], ["N", 0.6667, 0.3333, 0.0726], ["N", 0.8333, 0.6667, 0.0726], ["N", 0.8333, 0.1667, 0.0726], ["Ga", 0.0, 0.5, 0.1165], ["Ga", 0.1667, 0.8333, 0.1165], ["Ga", 0.0, 0.0, 0.1165], ["Ga", 0.1667, 0.3333, 0.1165], ["Ga", 0.3333, 0.6667, 0.1165], ["Ga", 0.3333, 0.1667, 0.1165], ["Ga", 0.5, 0.5, 0.1165], ["Ga", 0.6667, 0.8333, 0.1165], ["Ga", 0.5, 0.0, 0.1165], ["Ga", 0.6667, 0.3333, 0.1165], ["Ga", 0.8333, 0.6667, 0.1165], ["Ga", 0.8333, 0.1667, 0.1165], ["N", 0.1667, 0.6667, 0.1309], ["N", 0.3333, 1.0, 0.1309], ["N", 0.1667, 0.1667, 0.1309], ["N", 0.3333, 0.5, 0.1309], ["N", 0.5, 0.8333, 0.1309], ["N", 0.5, 0.3333, 0.1309], ["N", 0.6667, 0.6667, 0.1309], ["N", 0.8333, 1.0, 0.1309], ["N", 0.6667, 0.1667, 0.1309], ["N", 0.8333, 0.5, 0.1309], ["N", 0.0, 0.8333, 0.1309], ["N", 1.0, 0.3333, 0.1309], ["Ga", 0.1667, 0.6667, 0.1748], ["Ga", 0.3333, 1.0, 0.1748], ["Ga", 0.1667, 0.1667, 0.1748], ["Ga", 0.3333, 0.5, 0.1748], ["Ga", 0.5, 0.8333, 0.1748], ["Ga", 0.5, 0.3333, 0.1748], ["Ga", 0.6667, 0.6667, 0.1748], ["Ga", 0.8333, 1.0, 0.1748], ["Ga", 0.6667, 0.1667, 0.1748], ["Ga", 0.8333, 0.5, 0.1748], ["Ga", 0.0, 0.8333, 0.1748], ["Ga", 1.0, 0.3333, 0.1748], ["N", 0.0, 0.5, 0.1891], ["N", 0.1667, 0.8333, 0.1891], ["N", 0.0, 0.0, 0.1891], ["N", 0.1667, 0.3333, 0.1891], ["N", 0.3333, 0.6667, 0.1891], ["N", 0.3333, 0.1667, 0.1891], ["N", 0.5, 0.5, 0.1891], ["N", 0.6667, 0.8333, 0.1891], ["N", 0.5, 0.0, 0.1891], ["N", 0.6667, 0.3333, 0.1891], ["N", 0.8333, 0.6667, 0.1891], ["N", 0.8333, 0.1667, 0.1891], ["Ga", 0.0, 0.5, 0.233], ["Ga", 0.1667, 0.8333, 0.233], ["Ga", 0.0, 0.0, 0.233], ["Ga", 0.1667, 0.3333, 0.233], ["Ga", 0.3333, 0.6667, 0.233], ["Ga", 0.3333, 0.1667, 0.233], ["Ga", 0.5, 0.5, 0.233], ["Ga", 0.6667, 0.8333, 0.233], ["Ga", 0.5, 0.0, 0.233], ["Ga", 0.6667, 0.3333, 0.233], ["Ga", 0.8333, 0.6667, 0.233], ["Ga", 0.8333, 0.1667, 0.233], ["N", 0.1667, 0.6667, 0.2474], ["N", 0.3333, 1.0, 0.2474], ["N", 0.1667, 0.1667, 0.2474], ["N", 0.3333, 0.5, 0.2474], ["N", 0.5, 0.8333, 0.2474], ["N", 0.5, 0.3333, 0.2474], ["N", 0.6667, 0.6667, 0.2474], ["N", 0.8333, 1.0, 0.2474], ["N", 0.6667, 0.1667, 0.2474], ["N", 0.8333, 0.5, 0.2474], ["N", 0.0, 0.8333, 0.2474], ["N", 1.0, 0.3333, 0.2474], ["H", 0.3333, 1.0, 0.2703], ["H", 0.1667, 0.1667, 0.2703], ["H", 0.3333, 0.5, 0.2703], ["H", 0.5, 0.8333, 0.2703], ["H", 0.6667, 0.6667, 0.2703], ["H", 0.6667, 0.1667, 0.2703], ["H", 0.8333, 0.5, 0.2703], ["H", 0.0, 0.8333, 0.2703], ["H", 1.0, 0.3333, 0.2703], ["Zr", 0.1602, 0.1583, 0.9299], ["Zr", 0.5854, 0.7983, 0.8745], ["O", 0.675, 0.331, 0.6723], ["O", 0.0568, 0.4386, 0.7826], ["Zr", 0.3293, 0.975, 0.9324], ["O", 0.1777, 0.3029, 0.6699], ["O", 0.372, 0.3203, 0.8383], ["O", 0.4795, 0.6169, 0.9039], ["Zr", 0.0188, 0.6843, 0.9342], ["Zr", 0.3618, 0.6707, 0.7131], ["Zr", 0.9742, 0.9257, 0.8746], ["O", 0.144, 0.0635, 0.8483], ["O", 0.6298, 0.9706, 0.9014], ["Sc", 0.0735, 0.8321, 0.803], ["Zr", 0.5125, 0.3276, 0.6945], ["O", 0.5254, 0.6279, 0.8443], ["O", 0.6128, 0.4498, 0.7313], ["O", 0.978, 0.0835, 0.9021], ["Zr", 0.8847, 0.9393, 0.7593], ["O", 0.727, 0.546, 0.8337], ["O", 0.2076, 0.7214, 0.7249], ["O", 0.3328, 0.2916, 0.7232], ["O", 0.5673, 0.5378, 0.7882], ["O", 0.0113, 0.531, 0.8572], ["Zr", 0.8173, 0.577, 0.7586], ["O", 0.2013, 0.7792, 0.9076], ["O", 0.2984, 0.1269, 0.9568], ["O", 0.47, 0.9867, 0.9594], ["O", 0.1903, 0.9852, 0.7211], ["O", 0.829, 0.1695, 0.9584], ["O", 0.181, 0.4449, 0.8982], ["O", 0.2371, 0.2938, 0.7781], ["Zr", 0.4318, 0.4538, 0.7529], ["O", 0.4777, 0.8827, 0.7187], ["O", 0.4506, 0.2574, 0.7772], ["O", 0.8535, 0.7488, 0.7302], ["O", 0.0255, 0.3488, 0.7155], ["O", 0.5982, 0.9619, 0.8424], ["O", 0.1948, 0.3301, 0.9577], ["Zr", 0.9865, 0.3367, 0.8624], ["O", 0.7865, 0.848, 0.8504], ["Zr", 0.2054, 0.7361, 0.8618], ["Zr", 0.4113, 0.9199, 0.8072], ["Zr", 0.3407, 0.1494, 0.8686], ["O", 0.5242, 0.6322, 0.7248], ["O", 0.9034, 0.1394, 0.7748], ["O", 0.4979, 0.5237, 0.9572], ["Zr", 0.3466, 0.4691, 0.8664], ["O", 0.9381, 0.7572, 0.9014], ["O", 0.1798, 0.8333, 0.6709], ["O", 0.338, 0.159, 0.6712], ["Zr", 0.855, 0.588, 0.8701], ["O", 0.1748, 0.3916, 0.8409], ["O", 0.4604, 0.1409, 0.7238], ["Zr", 0.1825, 0.6373, 0.7725], ["O", 0.7275, 0.8921, 0.7924], ["O", 0.8579, 0.7558, 0.7876], ["O", 0.5365, 0.2191, 0.8463], ["O", 0.3634, 0.7049, 0.8652], ["Zr", 0.6306, 0.1233, 0.8728], ["O", 0.0585, 0.1135, 0.7352], ["Sc", 0.6068, 0.2147, 0.7566], ["Zr", 0.6719, 0.64, 0.9293], ["O", 0.1572, 0.8375, 0.9615], ["O", 0.9892, 0.0285, 0.9574], ["O", 0.4672, 0.1107, 0.8996], ["O", 0.9896, 0.5234, 0.6698], ["O", 0.0014, 0.9931, 0.6694], ["O", 0.6652, 0.8398, 0.6705], ["O", 0.747, 0.8224, 0.9049], ["Zr", 0.8328, 0.3431, 0.9374], ["O", 0.3272, 0.9463, 0.8501], ["O", 0.6774, 0.3325, 0.9584], ["O", 0.7228, 0.3923, 0.7827], ["O", 0.3143, 0.2984, 0.8963], ["O", 0.0231, 0.6802, 0.7714], ["O", 0.8212, 0.2378, 0.8976], ["Zr", 0.7986, 0.0002, 0.931], ["O", 0.3361, 0.6551, 0.6709], ["O", 0.8868, 0.5139, 0.7235], ["O", 0.6805, 0.5313, 0.8962], ["O", 0.1874, 0.0204, 0.9034], ["Zr", 0.6914, 0.7124, 0.8149], ["O", 0.3068, 0.6509, 0.9596], ["Zr", 0.0764, 0.3099, 0.7544], ["O", 0.789, 0.2448, 0.8412], ["Zr", 0.7744, 0.0883, 0.8105], ["O", 0.287, 0.9707, 0.7835], ["O", 0.0048, 0.7763, 0.8477], ["O", 0.8169, 0.1671, 0.6704], ["Zr", 0.7051, 0.7153, 0.6983], ["O", 0.0755, 0.0126, 0.7867], ["Zr", 0.3159, 0.5165, 0.9347], ["Zr", 0.8677, 0.3496, 0.6965], ["O", 0.7246, 0.1861, 0.7245], ["O", 0.7584, 0.9171, 0.7236], ["Zr", 0.253, 0.1124, 0.758], ["O", 0.1948, 0.7354, 0.8149], ["O", 0.8352, 0.6623, 0.9578], ["O", 0.8433, 0.682, 0.672], ["O", 0.2744, 0.5152, 0.7468], ["Sc", 0.1487, 0.21, 0.8199], ["Zr", 0.6698, 0.0087, 0.6984], ["Zr", 0.5686, 0.3656, 0.8141], ["O", 0.5051, 0.0067, 0.6703], ["Sc", 0.0101, 0.6866, 0.6959], ["O", 0.955, 0.155, 0.8366], ["Zr", 0.3394, 0.9488, 0.7018], ["Zr", 0.1485, 0.1402, 0.6927], ["O", 0.9021, 0.5074, 0.9084], ["O", 0.5432, 0.5066, 0.6725], ["O", 0.5994, 0.0851, 0.7894], ["O", 0.9939, 0.507, 0.9603], ["O", 0.69, 0.8385, 0.959], ["O", 0.3916, 0.767, 0.7818]]}, "definitions": "The barrier for holes is the channel's valence edge less the insulator's, and that for electrons is the insulator's conduction edge less the channel's. By our own rule, the glass's valence edge passes over one filled level for every 20 anions, which in oxides usually puts it 0.2 to 0.7 eV under the highest, and with nitrogen can put it further. Its conduction edge passes over up to as many empty levels that are spread over fewer than ten atoms.", "run_times": ["r²SCAN and HSE06 on the channel's crystal (4 atoms): 11 s on 16 vCPUs (Intel Xeon).", "melt, quench and vibrations of the glass with PET-MAD, 6 runs (103 atoms): 1,187 to 2,094 s each on 4 vCPUs (AMD EPYC, Intel Xeon).", "r²SCAN relaxation of the glass in the DFT code, 6 runs (103 atoms): 127 to 1,680 s each on 16 vCPUs (AMD EPYC, Intel Xeon).", "levels of the glass in the DFT code, once with HSE06 and twice with dielectric-dependent PBE0, 6 runs (103 atoms): 206 to 635 s each on 16 vCPUs (AMD EPYC, Intel Xeon).", "melt and quench of the insulator on the channel with PET-MAD, 10 runs (283 atoms): 643 to 2,051 s each on 16 vCPUs (AMD EPYC, Intel Xeon).", "r²SCAN relaxation of the stack in the DFT code, 10 runs (373 atoms): 354 to 1,559 s each on 16 vCPUs (AMD EPYC, Intel Xeon)."]}